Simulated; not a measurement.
{"formula": "Sr5SeS4", "space_group": "C2/m", "property": "surface energy and band edges", "of": {"face": "(0 1 0)", "termination": "Sr5SeS4, with Sr5SeS4 at 2.14 Å beneath it as cut"}, "method": {"name": "r²SCAN+rVV10 on a slab, with HSE06 for the band edges that are marked so", "program": "dft", "known_error": "In our tests on ten faces, ionisation energies were on average 0.4 eV off in HSE06 and 0.8 in r²SCAN, and up to 1.1 and 1.7 too low (MgO), and seven faces' affinities 0.3 and 0.4 eV off on average, and up to 0.9 and 1.2; the surface energy is untested."}, "notes": ["The band edges are the crystal's own, and leave out the face's states in the gap.", "The cut breaks 12.3 Sr–S (3.00 to 3.03 Å) and 3.1 Sr–Se (3.08 Å) bonds per nm², for the two new faces together.", "The slab is bare and stoichiometric. A learned potential (PET-OMat) chose its cut and starting positions, from which r²SCAN+rVV10 relaxed it, with its middle held. A reconstruction may have been missed.", "The remaining notes are on the crystal's structure and ground state.", "The gap in r²SCAN+rVV10 is typically 20 to 30% too narrow, by our tests."], "structure": {"cell": {"a": 14.216, "b": 4.285, "c": 10.502, "beta": 119.5}, "sites": [["Sr", "2a", 0, 0, 0], ["Sr", "4i", 0.2019, 0, 0.8045], ["Sr", "4i", 0.3969, 0, 0.6034], ["Se", "2c", 0, 0, 0.5], ["S", "4i", 0.2007, 0, 0.2981], ["S", "4i", 0.4008, 0, 0.0996]], "relaxed_in": "r²SCAN+rVV10", "starting_structure": "a calculated one from the Alexandria database", "slab": {"atoms": 80, "thickness_A": 17.1, "surface_cell": {"a": 10.5, "b": 12.86, "gamma": 74.2}}}, "values": {"surface_energy_J_per_m2": 1.02, "ionisation_energy_eV": 4.86, "electron_affinity_eV": 2.12, "ionisation_energy_hse06_eV": 5.17, "electron_affinity_hse06_eV": 1.88, "gap_at_face_eV": 2.15, "filled_surface_states_above_valence_top_eV": 0.58, "tensile_surface_stress_averaged_over_directions_N_per_m": 0.5, "outer_atoms_move_out_from_slab_middle_A": {"Sr": -0.16, "S": -0.08, "Se": 0.12}}, "ground_state": {"method": "r²SCAN+rVV10", "program": "dft", "energy_above_hull_meV_per_atom": 5, "magnetic_order": "none"}, "run_times": {"this_property": ["The learned potential PET-OMat, first guess at the structure, which DFT may not use (10 atoms): 8 s on 4 vCPUs (AMD EPYC).", "The learned potential PET-OMat, screening and relaxations of candidate slabs, 3 runs (at most 128 atoms): from 33 s (1 face) to 2.1 min (18 faces) on 16 vCPUs, summing to 3.2 min.", "r²SCAN+rVV10 relaxation in a fixed cell, 6 runs (4 k-points, cell with vacuum): from 28 s (40 atoms, 5 steps) to 62 s (80 atoms, 5 steps) on 16 vCPUs (AMD EPYC), summing to 3.6 min.", "r²SCAN+rVV10 single point, 9 runs (cell with vacuum): from 11 s (50 atoms, 2 k-points) to 46 s (60 atoms, 9 k-points) on 16 vCPUs (AMD EPYC), summing to 3.4 min.", "r²SCAN+rVV10 single point, 3 runs (10 atoms): from 9 s (40 k-points) to 20 s (72 k-points) on 4 vCPUs (AMD EPYC), summing to 38 s.", "r²SCAN+rVV10 single point with band energies, 3 runs (cell with vacuum): from 71 s (60 atoms, 9 k-points, bands at 14 k-points) to 87 s (80 atoms, 4 k-points, bands at 14 k-points) on 16 vCPUs (AMD EPYC), summing to 3.8 min.", "r²SCAN+rVV10 single point with band energies, 2 runs (10 atoms, bands at 1 k-point): 6 s (30 k-points) and 7 s (36 k-points) on 4 vCPUs (AMD EPYC).", "HSE06 single point with band energies (10 atoms, 36 k-points, bands at 1 k-point): 14 s on 16 vCPUs (AMD EPYC).", "HSE06 single point, 3 runs (cell with vacuum): from 45 s (40 atoms, 3 k-points) to 87 s (40 atoms, 4 k-points) on 16 vCPUs (AMD EPYC), summing to 3.5 min.", "Together these used 4.8 vCPU-hours.", "These runs were for 3 cuts of its faces together."]}}